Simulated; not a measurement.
{"formula": "AuI", "space_group": "P4_2/ncm", "property": "band gap under pressure", "method": {"name": "r²SCAN+rVV10, from cells of slightly less and more volume with the shape and atoms relaxed, at 0 K", "program": "dft", "known_error": "In our tests of r²SCAN on nine mostly stiff crystals without moments, the gap's dE/d ln V was on average 1.0 eV from the measured one and its dE/dP 7 meV per GPa, though a soft crystal's error per GPa can be many times that."}, "notes": ["Its molecules, chains or layers are only weakly bound to one another, so the modulus, and any slope per GPa, is rough.", "The slopes leave out spin–orbit coupling, which can change them.", "The remaining notes are on the crystal's structure and ground state.", "In our tests on compounds of Rh, Ir, Pd, Pt or Au with oxygen or a halogen, the gap in r²SCAN+rVV10 was typically 30 to 50% narrower than HSE06's, which may itself be too wide.", "With spin–orbit coupling a gap in r²SCAN+rVV10 is usually too narrow, so it needn't be nearer the real one than the gap without."], "values": {"gap_slope_with_pressure_meV_per_GPa": -201, "gap_slope_with_log_volume_eV": 3.58, "least_direct_gap_slope_with_log_volume_eV": 1.61, "hydrostatic_bulk_modulus_GPa": 17.8}, "measured": ["Measured: bulk modulus 18.1 GPa (295 K, synchrotron powder XRD in a diamond-anvil cell to 3.3 GPa)."], "structure": {"origin_choice": 2, "cell": {"a": 4.249, "c": 14.137}, "sites": [["Au", "4c", 0, 0, 0.5], ["I", "4e", 0.25, 0.25, 0.1528]], "relaxed_in": "r²SCAN+rVV10", "starting_structure": "a measured one from the Crystallography Open Database"}, "ground_state": {"method": "r²SCAN+rVV10", "program": "dft", "energy_above_hull_meV_per_atom": 4, "band_gap_eV": 1.59, "band_gap_with_spin_orbit_eV": 1.38, "magnetic_order": "none"}, "notes_on_the_results": {"notes": ["With 2% less and more volume (steps of 0.02 in ln V), and the shape and atoms relaxed, the pressure changes by +0.39 and −0.33 GPa, which is a bulk modulus of 17.8 GPa. Each 1% of volume changes a by 0.32% and c by 0.36%.", "The r²SCAN+rVV10 gap changes by −72 meV when squeezed and by +71 meV when stretched, so dE/d ln V is 3.58 eV and dE/dP is −200.8 meV per GPa.", "The least direct gap changes by −32 meV when squeezed and by +33 meV when stretched, so its dE/d ln V is 1.61 eV and its dE/dP is −90.3 meV per GPa."]}, "run_times": {"this_property": ["r²SCAN+rVV10 relaxation in a fixed cell, 7 runs (8 atoms, 144 k-points): from 7 s (2 steps) to 13 s (3 steps) on 16 vCPUs (AMD EPYC), summing to 63 s.", "r²SCAN+rVV10 single point with band energies, 3 runs (8 atoms): from 10 s (36 k-points, bands at 30 k-points) to 16 s (32 k-points, bands at 28 k-points) on 4 vCPUs (AMD EPYC), summing to 40 s.", "Together these used 19 vCPU-minutes."]}}